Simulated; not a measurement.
{"formula": "K3Bi2PuTe6", "space_group": "C2/m", "property": "magnetic ground state among collinear orders", "method": {"name": "r²SCAN+rVV10", "program": "dft", "known_error": "On compounds of Ce, Yb and the actinides in our tests, it told rightly whether a magnet has a net moment or is an antiferromagnet in 29 of 41, and gave moments to 30 of 43 that have no magnetic order."}, "notes": ["The moments are spins alone, and a site's is that within a sphere whose radius is about 0.4 of its atom's shortest bond.", "A label such as Te2 counts that element's sites, in the structure's order.", "The values with spin–orbit coupling rest on a further run, with no atom moved and the spins started along c. All the others leave it out. A small change in an actinide's spin doesn't show that the coupling matters little.", "A partly filled 5f shell has several states in r²SCAN, and a calculation can end in one that is up to 0.1 eV per atom above the lowest, with another gap and another ranking of the magnetic orders.", "The moments on plutonium are the spins alone, without the orbital moment, which opposes the spin and is usually as large or larger. The real moments on plutonium, and their order, may be quite different, or they may vanish. With five 5f electrons plutonium's real moment is about 1 μB at most, and with six it is zero, so a larger spin here doesn't mean a larger real moment.", "The ground state's band edges weren't searched for again with spin–orbit coupling, so its gap with that may be too wide. The ground state's two gaps alone don't show whether spin–orbit coupling has inverted the bands.", "With moments on an open 5f shell, the gap in r²SCAN+rVV10 was typically one to two thirds of HSE06's in our tests, both without spin–orbit coupling, which may narrow them.", "With spin–orbit coupling a gap in r²SCAN+rVV10 is usually too narrow, unless the bands are inverted, so it needn't be nearer the real one than the gap without."], "caution": "Some of these results are doubtful; see the notes after them.", "values": {"magnetic_order": "antiferromagnetic", "kind_of_order_is_decided_in_this_method": true, "net_moment_μB_per_formula_unit": 0.0, "site_moments_μB": {"Pu": [4.98, -4.98], "Te2": [0.03, -0.03]}, "with_spin_orbit": {"sizes_of_spin_moments_μB": {"Pu": 4.78}}, "without_it_on_the_same_k_points": {"sizes_of_spin_moments_μB": {"Pu": 4.98}}}, "structure": {"cell": {"a": 7.889, "b": 13.661, "c": 8.547, "beta": 108.01}, "sites": [["K", "2a", 0, 0, 0], ["K", "4g", 0, 0.3323, 0], ["Bi", "4h", 0, 0.1667, 0.5], ["Pu", "2d", 0, 0.5, 0.5], ["Te", "4i", 0.2372, 0, 0.7167], ["Te", "8j", 0.2387, 0.3329, 0.7142]], "relaxed_in": "r²SCAN+rVV10", "starting_structure": "a calculated one from the Alexandria database"}, "ground_state": {"method": "r²SCAN+rVV10", "program": "dft", "energy_above_hull_meV_per_atom": 3}, "notes_on_the_results": {"notes": ["By their coarse meshes of k-points, the list's energies can be several meV off.", "Spins are opposed in 2/3 of the Pu–Pu pairs at 7.89 Å and in all at 8.55 Å. With its spins parallel, the net moment is 5.00 μB per formula unit, which counts the spin outside the spheres too.", "This is the lowest state found from six collinear starts. The list's distances and energies, per Pu, are from rougher runs with fewer k-points, on the structure relaxed from parallel spins. With the two compared states relaxed and with the full k-points, this state lies 0.5 meV per Pu below parallel spins. The list leaves out further states, from +6.8 up."]}}